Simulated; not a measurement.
{"formula": "SrPd4Zn6", "space_group": "P-6m2", "property": "optical response and colour of a metal", "method": {"name": "r²SCAN", "program": "dft", "known_error": "In our tests on 21 metals, its reflectance near 633 nm missed the measured one by 4 percentage points in the median, but by 19 to 28 in copper, TiN and AuAl₂, and in an earlier test by 38 in VN."}, "notes": ["The spectrum is that of independent particles, without local fields or spin–orbit coupling. The free electrons' damping isn't calculated, but taken as 0.1 eV. The transitions between bands are smeared by 0.1 eV, and their lifetimes, which would smooth peaks and dips, are left out.", "A reflectance is a flat surface's at normal incidence, and the colour is that of its mirror reflection in daylight. They and ε are means over polarisations. The film is free-standing and has that mean ε, and the sunlight is AM1.5G. The sphere is far smaller than the wavelength, and a value for a range is a mean over photon energy.", "The lowest plasmon is taken as the first energy at which ε₁ rises through zero with an ε₂ under 2, or under 5 if that zero is sharp. The strongest peak of energy loss can lie far higher. Over 8 eV ε₁ often grazes zero, so the plasmon can be many eV wide, and another zero could have counted. Its energy hasn't been tested against measurement."], "values": {"unscreened_plasma_energy_of_free_electrons_eV": 6.0, "least_unscreened_plasma_energy_over_polarisations_eV": 5.59, "polarisation_of_plasmon_and_onset": "along c", "lowest_plasmon_eV": 11.52, "interband_onset_eV": null, "reflectance_percent": {"450 nm": 60, "550 nm": 76, "633 nm": 85, "650 nm": 85}, "permittivity_at_633_nm": {"ε1": -17, "ε2": 7.0}, "interband_ε2": {"0.5 eV": 82, "0.75 eV": 63, "1 eV": 52, "1.25 eV": 27, "1.5 eV": 16, "2 eV": 6.1, "3 eV": 6.1, "5 eV": 4.0}, "plasmonic_quality_−ε1/ε2_at_633_nm": 2.5, "colour_CIELAB": {"L*": 90, "a*": 2, "b*": 14, "C*": 14}, "sunlight_absorbed_by_an_opaque_piece_percent": 21, "daylight_through_a_10_nm_film_percent": 43, "width_of_hyperbolic_range_eV": 0.0, "absorption_of_a_small_sphere_in_water_um2_per_um3": {"400 to 700 nm": 28, "700 to 1350 nm": 1.9}, "mean_interband_ε2_from_800_to_2500_nm": 46}, "structure": {"cell": {"a": 7.234, "c": 4.116}, "sites": [["Sr", "1a", 0, 0, 0], ["Pd", "1c", "1/3", "2/3", 0], ["Pd", "3k", 0.7967, 0.2033, 0.5], ["Zn", "3j", 0.537, 0.463, 0], ["Zn", "3k", 0.2051, 0.7949, 0.5]], "relaxed_in": "r²SCAN", "starting_structure": "a calculated one from the Alexandria database"}, "ground_state": {"method": "r²SCAN", "program": "dft", "energy_above_hull_meV_per_atom": 97, "magnetic_order": "none"}, "notes_on_the_results": {"notes": ["The free electrons' plasma energy is 6.00 eV (5.6 across c and 6.8 along c). The plasmon is given for light polarised along c, where the crystal conducts best. That polarisation's ε₁ first rises through zero at 6.43 eV, but with an ε₂ of 2.6 that is too damped to count as a plasmon. With such a loss a zero counts only if its width is under a fifth of its energy, and this one's width is 3.99 eV. The lowest zero that is sharp, or has little loss, is the plasmon at 11.52 eV.", "For light polarised along c, the ε₂ of the transitions between bands is already over 1 at 0.3 eV, the lowest energy that is looked at, so no onset is given. A clear window, in which it stays under 1 just above the plasmon, is looked for only where the plasmon lies under 5 eV.", "At 633 nm, depending on the polarisation, it reflects 84% across c and 87% along c, a contrast of 3 points.", "The absorption of a small sphere of it in water has no strong, clear peak between 0.5 and 5 eV, but rises to 103 μm² per μm³ by 5 eV. The sphere's plasmon needs ε₁ near −3.5 and a small ε₂.", "From 6.44 eV to 6.81 eV, ε₁ is negative for one polarisation and positive for another, and that is the widest of several such stretches. But to count as hyperbolic it has to be larger in size than ε₂ in both, and no such range is 0.05 eV wide. Within that stretch it comes nearest at 6.65 eV, where ε is −0.22 + 2.9i across c and 0.21 + 2.6i along c."]}, "run_times": {"this_property": ["r²SCAN single point with independent-particle optics (11 atoms, 396 k-points, 161 bands, k·p interpolation between the k-points): 2.4 min on 4 vCPUs (AMD EPYC)."]}}